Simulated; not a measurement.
{"formula": "Pt6Bi2As", "space_group": "C2/m", "property": "orbital make-up of the electronic states", "method": {"name": "r²SCAN, with Löwdin's projections of the states", "program": "our DFT code", "known_error": "In our tests on 61 crystals, our DFT code and VASP agreed within 0.05 eV on a centre and 1 point on a share nine times in ten, but another choice of orbitals often changes a share by 10 to 60% of itself, and typically moves a centre by 0.1 eV, or by 0.3 for an early metal's d and 0.7 for a metal's p."}, "notes": ["Our DFT code projects the states on free atoms' orbitals, made orthogonal by Löwdin's method, and our own script averages over energy, so counts and shares are approximate.", "A shell's centre is the mean energy of the middle 80% of its filled states, over all its element's atoms, and its marks are the means around their 10% and 90% points. Its count includes its share of the bonds, so a formally empty shell has one too.", "Energies are from the Fermi level, and states are counted down to −12 eV, or −17 for Bi 6s, Bi 6p, As 4s and As 4p. A shell may have gaps between its marks, so its centre is a mean and needn't be a level. Weight in a distant band can pull a mark far out, and the centre too.", "Densities of states are of both spins, and are converged to about 5%, except beside narrow peaks and in dips. Those at the Fermi level are averaged over about 0.1 eV, so beside a steep edge they take in its tail.", "The rest of the states lies in shells that aren't named, such as most elements' outer s, or in no orbital, as between the atoms. Most metals' empty p shells aren't projected on, so their neighbours' counts and shares take in part of that weight.", "These states are calculated without spin–orbit coupling, which would split Bi 6p and Pt 5d."], "structure": {"cell": {"a": 9.846, "b": 5.65, "c": 6.225, "beta": 105.55}, "sites": [["Pt", "4i", 0.1211, 0, 0.6976], ["Pt", "8j", 0.1357, 0.2561, 0.3114], ["Bi", "4i", 0.3609, 0, 0.1617], ["As", "2a", 0, 0, 0]], "relaxed_in": "r²SCAN", "starting_structure": "a calculated one from the Alexandria database"}, "values": {"filled_shells": {"Pt 5d": {"electrons_per_atom": 9.0, "centre_eV": -3.34, "lower_mark_eV": -5.7, "upper_mark_eV": -1.3}, "Bi 6s": {"electrons_per_atom": 1.9, "centre_eV": -10.79, "lower_mark_eV": -12.6, "upper_mark_eV": -2.7}, "Bi 6p": {"electrons_per_atom": 2.8, "centre_eV": -4.34, "lower_mark_eV": -7.2, "upper_mark_eV": -0.9}, "As 4s": {"electrons_per_atom": 1.6, "centre_eV": -12.39, "lower_mark_eV": -13.9, "upper_mark_eV": -4.0}, "As 4p": {"electrons_per_atom": 3.4, "centre_eV": -5.42, "lower_mark_eV": -8.3, "upper_mark_eV": -1.2}}, "states_at_the_fermi_level_per_eV_per_atom": 0.66, "mean_states_per_eV_per_atom_in_ranges_from_the_fermi_level": {"−1.5 to 0 eV": 0.69, "−0.3 to 0 eV": 0.67, "0 to 0.3 eV": 0.61, "0 to 1.5 eV": 0.44}, "shares_at_the_fermi_level_percent": {"Pt 5d": 63, "Bi 6p": 16, "As 4p": 7, "As 4s": 2, "Bi 6s": 1, "the rest": 10}, "states_at_the_fermi_level_per_eV_per_atom_of_its_element": {"Pt 5d": 0.63, "Bi 6s": 0.037, "Bi 6p": 0.48, "As 4s": 0.14, "As 4p": 0.44}}, "ground_state": {"method": "r²SCAN", "program": "our DFT code", "energy_above_hull_meV_per_atom": 121, "magnetic_order": "none"}, "notes_on_the_results": {"notes": ["Within 1.5 eV of the Fermi level the density of states, per eV and atom and averaged over about 0.1 eV, is highest (1.39) at the lower end of that range. Within 1.5 eV of the Fermi level it is lowest (0.33) at −0.60 eV."]}, "run_times": {"this_property": ["Our DFT code, r²SCAN single point with density of states (9 atoms, 384 k-points, 2,156-point k-mesh for the density of states): 38 s on 16 vCPUs (AMD EPYC)."]}}